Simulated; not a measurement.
{"formula": "Sc5HfNi6", "space_group": "Immm", "property": "plasma frequency and Fermi velocity", "method": {"name": "r²SCAN", "program": "The DFT code and BoltzTraP2 26.3.1", "known_error": "In our tests on 28 metals, its plasma frequencies missed the measured ones by 13% in the median and were mostly too high, most of all in the magnets Fe and FeSn, at 1.7 and 2.6 times the measured."}, "notes": ["BoltzTraP2 interpolated the bands from 3306 irreducible k-points. The sums over the Fermi surface are at 300 K, without spin–orbit coupling. The plasma frequency is Drude's, unscreened. All electrons are taken to have one mean free path λ, which isn't calculated. Correlations that make electrons heavier are left out."], "values": {"plasma_frequency_eV": 5.5, "rms_fermi_velocity_1e5_m_per_s": 5.15, "resistivity_times_mean_free_path_1e-16_ohm_m2": 8.74, "lowest_plasma_frequency_eV": 5.15, "highest_plasma_frequency_eV": 5.79, "resistivity_times_mean_free_path_along_best_axis_1e-16_ohm_m2": 7.99, "resistivity_times_mean_free_path_along_worst_axis_1e-16_ohm_m2": 9.93}, "structure": {"cell": {"a": 4.453, "b": 6.306, "c": 13.386}, "sites": [["Sc", "2a", 0, 0, 0], ["Sc", "4i", 0, 0, 0.3299], ["Sc", "4j", 0.5, 0, 0.1655], ["Hf", "2d", 0.5, 0, 0.5], ["Ni", "4h", 0, 0.2363, 0.5], ["Ni", "8l", 0, 0.2565, 0.1618]], "relaxed_in": "r²SCAN", "starting_structure": "a calculated one from the Alexandria database"}, "ground_state": {"method": "r²SCAN", "program": "dft", "energy_above_hull_meV_per_atom": 9, "magnetic_order": "none"}, "notes_on_the_results": {"notes": ["The plasma frequency is 5.79 eV along a, 5.56 along b and 5.15 along c, with a root mean square of 5.50. On their own k-mesh, these sums have 0.68 states per eV and atom at the Fermi level.", "The resistivity times λ is 7.99 × 10⁻¹⁶ Ω m² along a, 8.52 along b and 9.93 along c, with a harmonic mean of 8.74."]}, "run_times": {"this_property": ["r²SCAN single point with band energies, 13 runs (12 atoms, 243 k-points): from 9 s (bands at 77 k-points) to 36 s (bands at 827 k-points) on 16 vCPUs (AMD EPYC), summing to 5.6 min.", "BoltzTraP2, band interpolation and Boltzmann transport, 4 runs (12 atoms): from 6 s (8 bands, 77 irreducible k-points) to 12 s (9 bands, 1,178 irreducible k-points) on 4 vCPUs (AMD EPYC), summing to 34 s.", "BoltzTraP2, band interpolation and Boltzmann transport (12 atoms, 9 bands, 3,306 irreducible k-points): 33 s on 32 vCPUs (AMD EPYC).", "Together these used 1.8 vCPU-hours."]}}